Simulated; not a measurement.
{"material": "YRh₅ on SiGe(001)", "family": "metallic compounds on silicon and germanium", "design": {"semiconductor": "SiGe", "face": "(001)", "contact": "YRh5"}, "name": "YRh₅ on SiGe(001)", "semiconductor": "SiGe", "semiconductor_face": "(001)", "contact": "YRh5", "contact_structure": "relaxed from COD 1523668", "contact_space_group": "P6/mmm", "spin": "none, so any magnetic order is left out", "terminating_element": null, "segregated_element": null, "method": "Periodic cells of alternating semiconductor and contact, each with two interfaces and its own orientation of the contact, which takes the strain. The learned potential PET-MAD chose each cell's endings and arrangement. Our DFT code then relaxed all but the semiconductor's middle in r²SCAN (PAW, 480 eV). A barrier joins r²SCAN's Fermi level to the bulk's HSE06 band edges through the electrostatic potential in that middle, with spin–orbit coupling in the valence edge. It and the interface energy are means of the cell's two interfaces. The interface energy is against the bulk semiconductor and the strained contact, whose strain energy is the learned potential's, at the chemical potentials given, which are in the middle of any range that is left free, and against the pure element for any added atoms. That with no reservoir has each cell at the potentials that favour it least, of those that the two crystals allow. A relaxation has settled once its forces are under 0.12 eV/Å and the next step promises under 0.03 eV, or once they are under 0.35 eV/Å and two steps have gained under 0.03 eV.", "check_against_measurements": {"summary": "This method failed its comparison with measurements on such contacts. Against published barriers of 12 compound contacts on Si and Ge, half of them sputtered nitrides and most with one reading, it was 0.30 eV off (root mean square). The difference between two contacts was 0.36 eV off, which is worse than the 0.26 eV of predicting none, and had the right sign in only 7 of 18 pairs that differ by 0.2 eV or more. Three of the nitrides, including the worst miss, had an amorphous layer at the interface, which the calculation lacks, but it fails without them too. SiGe and interface energies are unchecked. So these values are this method's, and aren't known to be a real contact's.", "properties": {}}, "notes": ["every interface is clean and at 0 K; the search lets the outer 3 to 4 Å of each crystal mix, which for a reactive metal can take up most or all of the contact, as that may be only 11 Å thick", "the search is short and can miss the lowest arrangement, and the barriers have no image lowering or band bending", "the k-mesh is shifted to leave out the zone's centre, so states at a band's very edge aren't sampled; a negative barrier means that the Fermi level lies in the band, and its size is rough", "VASP supplied the band edges' small steps from the k-mesh to the true extrema, and the spin–orbit shift", "SiGe is an ordered crystal, which stands for the alloy with equal parts"], "caution": "Some of these results are doubtful; see the notes after them.", "electron_barrier_eV": 0.73, "hole_barrier_eV": 0.3, "hse06_band_gap_eV": 1.03, "interface_energy_J_per_m2": -2.67, "interface_energy_with_no_reservoir_J_per_m2": -2.54, "values_are": "means over the cells", "cells_without_a_result": 0, "barrier_standard_error_eV": 0.08, "barrier_standard_error_is": "from the 0.14 eV by which such a contact's cells usually scatter", "chemical_potentials_against_the_elements_eV": {"Si": 0.01, "Ge": 0.01, "Y": -1.0, "Rh": -0.19}, "cells": [{"contact_face": "(10-10)", "contact_strains_percent": [6.2, -2.3], "area_angstrom2": 92.2, "formula": "Ge48Rh74Si55Y13", "electron_barrier_eV": 0.7, "hole_barrier_eV": 0.33, "interface_energy_J_per_m2": -2.57, "depth_of_the_deepest_atom_whose_bonding_differs_from_the_bulks_angstrom": 5.6, "k_mesh": [4, 4, 1], "largest_force_eV_per_angstrom": 0.071, "relaxation_settled": true, "thickest_mixed_layer_angstrom": 6.5, "contact_atoms": 87, "contact_atoms_over_3.6_angstrom_from_the_semiconductors": 25, "structure_from_the_learned_potential": {"lattice_angstrom": [[3.921, 7.841, 0.0], [-7.841, 7.841, 0.0], [-1.309, -3.113, 36.81]], "species": ["Y", "Y", "Y", "Y", "Si", "Rh", "Rh", "Si", "Rh", "Si", "Ge", "Rh", "Rh", "Ge", "Rh", "Ge", "Si", "Rh", "Rh", "Rh", "Rh", "Ge", "Si", "Si", "Rh", "Ge", "Rh", "Ge", "Rh", "Rh", "Si", "Rh", "Rh", "Y", "Si", "Rh", "Si", "Rh", "Rh", "Si", "Rh", "Si", "Si", "Si", "Ge", "Ge", "Ge", "Ge", "Ge", "Ge", "Si", "Si", "Si", "Si", "Si", "Si", "Ge", "Ge", "Ge", "Ge", "Ge", "Ge", "Si", "Si", "Si", "Si", "Si", "Si", "Ge", "Ge", "Ge", "Ge", "Ge", "Ge", "Si", "Si", "Si", "Si", "Si", "Si", "Ge", "Ge", "Ge", "Ge", "Ge", "Ge", "Si", "Si", "Si", "Si", "Si", "Si", "Ge", "Ge", "Ge", "Ge", "Ge", "Ge", "Si", "Si", "Si", "Si", "Si", "Si", "Ge", "Ge", "Ge", "Ge", "Ge", "Ge", "Ge", "Si", "Si", "Si", "Si", "Si", "Ge", "Ge", "Rh", "Rh", "Rh", "Si", "Ge", "Rh", "Rh", "Ge", "Rh", "Si", "Rh", "Rh", "Rh", "Si", "Rh", "Ge", "Si", "Rh", "Si", "Rh", "Rh", "Rh", "Si", "Rh", "Rh", "Si", "Y", "Rh", "Y", "Y", "Rh", "Y", "Rh", "Rh", "Rh", "Rh", "Rh", "Rh", "Rh", "Rh", "Rh", "Rh", "Rh", "Rh", "Rh", "Rh", "Rh", "Rh", "Y", "Y", "Y", "Y", "Rh", "Rh", "Rh", "Rh", "Rh", "Rh", "Rh", "Rh", "Rh", "Rh", "Rh", "Rh", "Rh", "Rh", "Rh", "Rh", "Rh", "Rh", "Rh", "Rh"], "cartesian_positions_angstrom": [[-1.065, 8.642, -15.235], [-6.052, 10.695, -15.346], [-2.988, 5.028, -15.329], [-4.24, 13.589, -14.967], [0.144, 5.73, -15.113], [-0.22, 0.793, -15.267], [-4.534, 7.955, -14.818], [1.699, 9.907, -15.121], [-1.778, 11.496, -14.427], [-3.529, 10.031, -13.928], [-1.413, 13.722, -13.638], [-0.815, 3.591, -13.742], [1.446, 7.593, -13.745], [-6.571, 8.081, -13.484], [1.463, 4.942, -13.264], [-2.996, 7.406, -13.114], [-0.987, 1.354, -13.052], [-0.925, 6.332, -12.808], [0.723, 10.21, -12.893], [-1.863, 9.415, -12.363], [-3.811, 11.741, -12.269], [-1.0, 11.734, -12.026], [2.813, 6.396, -12.144], [-2.074, 4.386, -11.963], [-2.685, 14.37, -11.49], [-6.376, 10.856, -11.972], [-4.8, 8.93, -11.988], [0.431, 8.069, -11.492], [-0.775, 2.462, -11.058], [-3.774, 6.025, -11.335], [-3.192, 9.681, -10.418], [-1.693, 7.809, -10.11], [2.753, 7.505, -10.09], [0.35, 5.291, -10.061], [-6.806, 8.681, -10.558], [-2.229, 11.928, -9.878], [-4.273, 13.104, -10.026], [-3.18, 3.552, -9.972], [-5.102, 10.934, -9.875], [-0.958, 9.885, -9.231], [0.552, 1.778, -8.563], [-1.843, 1.888, -9.003], [-2.762, 5.952, -9.11], [-5.198, 6.181, -9.326], [1.987, 7.673, -7.682], [-1.877, 8.155, -7.631], [-2.107, 4.101, -7.646], [-5.8, 7.874, -7.689], [-5.904, 11.492, -7.665], [-1.995, 11.451, -7.5], [0.038, 0.003, -6.317], [-0.048, 3.93, -6.34], [0.053, 7.833, -6.267], [-3.963, 3.924, -6.19], [-3.881, 7.889, -6.275], [-4.0, 11.721, -6.217], [0.0, 1.96, -4.852], [0.0, 5.881, -4.852], [0.0, 9.802, -4.852], [-3.921, 5.881, -4.852], [-3.921, 9.802, -4.852], [-3.921, 13.722, -4.852], [-1.96, 13.722, -3.465], [-5.881, 9.802, -3.465], [1.96, 5.881, -3.465], [1.96, 9.802, -3.465], [-1.96, 5.881, -3.465], [-1.96, 9.802, -3.465], [-5.881, 7.841, -2.079], [1.96, 3.921, -2.079], [1.96, 7.841, -2.079], [-1.96, 3.921, -2.079], [-1.96, 7.841, -2.079], [-1.96, 11.762, -2.079], [-3.921, 3.921, -0.693], [-3.921, 7.841, -0.693], [-3.921, 11.762, -0.693], [0.0, 0.0, -0.693], [0.0, 3.921, -0.693], [0.0, 7.841, -0.693], [-3.921, 5.881, 0.693], [-3.921, 9.802, 0.693], [-3.921, 13.722, 0.693], [0.0, 1.96, 0.693], [0.0, 5.881, 0.693], [0.0, 9.802, 0.693], [1.96, 9.802, 2.079], [-1.96, 5.881, 2.079], [-1.96, 9.802, 2.079], [-5.881, 5.881, 2.079], [-5.881, 9.802, 2.079], [1.96, 5.881, 2.079], [-1.96, 3.921, 3.465], [-1.96, 7.841, 3.465], [-1.96, 11.762, 3.465], [-5.881, 7.841, 3.465], [1.96, 3.921, 3.465], [1.96, 7.841, 3.465], [0.0, 0.0, 4.852], [0.0, 3.921, 4.852], [0.0, 7.841, 4.852], [-3.921, 3.921, 4.852], [-3.921, 7.841, 4.852], [-3.921, 11.762, 4.852], [0.098, 1.978, 6.235], [-0.034, 5.913, 6.324], [0.067, 9.838, 6.168], [-3.947, 5.836, 6.304], [-3.879, 9.814, 6.202], [-3.966, 13.651, 6.246], [-5.949, 7.965, 8.397], [-5.809, 10.379, 7.731], [1.925, 5.587, 7.707], [-2.036, 13.323, 7.684], [-1.855, 10.063, 7.518], [-2.005, 5.502, 7.78], [-1.984, 2.845, 7.536], [-0.913, 7.959, 8.485], [-3.765, 9.213, 8.753], [1.327, 4.069, 9.391], [-0.157, 1.622, 8.736], [1.488, 9.628, 9.782], [3.081, 7.022, 9.278], [-6.409, 6.263, 9.971], [-1.957, 11.531, 9.243], [-4.265, 11.564, 10.16], [-1.603, 4.128, 9.794], [-4.006, 4.903, 10.024], [-2.497, 6.724, 9.87], [0.076, 10.773, 11.216], [2.659, 8.295, 11.259], [-4.5, 7.657, 10.598], [-0.058, 7.991, 10.768], [-2.164, 9.233, 10.767], [-0.157, 2.63, 10.994], [1.956, 1.675, 10.6], [0.242, 5.662, 10.728], [3.476, 5.7, 11.763], [-2.617, 11.349, 11.954], [-4.69, 5.851, 12.071], [0.933, 8.853, 12.914], [-1.307, 2.764, 13.002], [-3.959, 8.739, 12.655], [-2.644, 13.075, 13.519], [-1.886, 6.378, 12.813], [1.127, 6.426, 12.831], [-0.037, 11.67, 13.917], [0.962, 0.258, 12.978], [-1.311, 9.293, 13.178], [2.067, 3.525, 12.957], [-0.162, 4.771, 14.709], [2.311, 8.304, 14.683], [-3.222, 10.834, 14.496], [-4.74, 6.696, 14.587], [-5.12, 9.209, 15.154], [-4.634, 13.662, 14.471], [-0.268, 7.498, 14.931], [-2.068, 3.096, 15.625], [0.273, 2.21, 15.081], [1.469, 6.295, 16.328], [-2.759, 8.269, 15.07], [-2.014, 12.648, 15.897], [2.229, 3.82, 15.83], [0.829, -0.35, 15.894], [-0.821, 9.874, 15.911], [-2.386, 5.739, 15.699], [-3.245, 10.382, 17.56], [-4.706, 6.982, 17.533], [1.92, 8.903, 17.496], [-0.279, 4.389, 17.575], [1.479, 1.834, 17.373], [3.753, 5.43, 17.214], [-1.557, 7.676, 17.301], [-3.851, 4.088, 17.231], [2.382, 3.715, 19.082], [0.402, -0.219, 18.564], [-0.597, 9.733, 18.607], [-2.537, 5.738, 18.789], [-2.635, 8.231, 19.68], [-0.859, 12.168, 19.606], [2.036, 6.236, 18.936], [0.185, 2.137, 19.675], [-5.173, 8.999, 19.532], [-3.337, 13.086, 19.671], [-0.301, 7.19, 19.496], [-2.318, 3.224, 19.661], [-3.071, 10.625, 20.576], [-4.682, 6.756, 20.578], [1.951, 8.432, 20.373], [0.074, 4.668, 20.361]]}, "structure_relaxed_in_r2scan": {"lattice_angstrom": [[3.921, 7.841, 0.0], [-7.841, 7.841, 0.0], [-1.265, -3.141, 36.862]], "species": ["Y", "Y", "Y", "Y", "Si", "Rh", "Rh", "Si", "Rh", "Si", "Ge", "Rh", "Rh", "Ge", "Rh", "Ge", "Si", "Rh", "Rh", "Rh", "Rh", "Ge", "Si", "Si", "Rh", "Ge", "Rh", "Ge", "Rh", "Rh", "Si", "Rh", "Rh", "Y", "Si", "Rh", "Si", "Rh", "Rh", "Si", "Rh", "Si", "Si", "Si", "Ge", "Ge", "Ge", "Ge", "Ge", "Ge", "Si", "Si", "Si", "Si", "Si", "Si", "Ge", "Ge", "Ge", "Ge", "Ge", "Ge", "Si", "Si", "Si", "Si", "Si", "Si", "Ge", "Ge", "Ge", "Ge", "Ge", "Ge", "Si", "Si", "Si", "Si", "Si", "Si", "Ge", "Ge", "Ge", "Ge", "Ge", "Ge", "Si", "Si", "Si", "Si", "Si", "Si", "Ge", "Ge", "Ge", "Ge", "Ge", "Ge", "Si", "Si", "Si", "Si", "Si", "Si", "Ge", "Ge", "Ge", "Ge", "Ge", "Ge", "Ge", "Si", "Si", "Si", "Si", "Si", "Ge", "Ge", "Rh", "Rh", "Rh", "Si", "Ge", "Rh", "Rh", "Ge", "Rh", "Si", "Rh", "Rh", "Rh", "Si", "Rh", "Ge", "Si", "Rh", "Si", "Rh", "Rh", "Rh", "Si", "Rh", "Rh", "Si", "Y", "Rh", "Y", "Y", "Rh", "Y", "Rh", "Rh", "Rh", "Rh", "Rh", "Rh", "Rh", "Rh", "Rh", "Rh", "Rh", "Rh", "Rh", "Rh", "Rh", "Rh", "Y", "Y", "Y", "Y", "Rh", "Rh", "Rh", "Rh", "Rh", "Rh", "Rh", "Rh", "Rh", "Rh", "Rh", "Rh", "Rh", "Rh", "Rh", "Rh", "Rh", "Rh", "Rh", "Rh"], "cartesian_positions_angstrom": [[-1.053, 8.628, -15.217], [-6.063, 10.672, -15.349], [-2.996, 5.044, -15.371], [-4.258, 13.592, -14.979], [0.108, 5.704, -15.111], [-0.198, 0.744, -15.296], [-4.496, 7.932, -14.807], [1.747, 9.935, -15.138], [-1.761, 11.466, -14.414], [-3.525, 10.049, -13.931], [-1.457, 13.699, -13.641], [-0.848, 3.649, -13.727], [1.501, 7.613, -13.758], [-6.524, 8.098, -13.5], [1.468, 4.946, -13.265], [-3.038, 7.347, -13.023], [-0.929, 1.396, -13.097], [-0.91, 6.373, -12.852], [0.758, 10.204, -12.858], [-1.822, 9.373, -12.411], [-3.823, 11.78, -12.268], [-0.99, 11.693, -12.024], [2.815, 6.406, -12.154], [-2.086, 4.427, -11.937], [-2.692, 14.407, -11.5], [-6.367, 10.87, -11.968], [-4.748, 8.985, -11.994], [0.428, 8.098, -11.51], [-0.762, 2.484, -11.086], [-3.864, 5.983, -11.256], [-3.132, 9.803, -10.488], [-1.724, 7.843, -10.11], [2.766, 7.518, -10.109], [0.392, 5.366, -10.082], [-6.78, 8.718, -10.591], [-2.188, 12.039, -9.851], [-4.245, 13.138, -10.012], [-3.109, 3.47, -9.95], [-5.093, 10.976, -9.874], [-0.974, 9.935, -9.23], [0.55, 1.86, -8.623], [-1.826, 1.809, -9.032], [-2.794, 5.965, -9.093], [-5.236, 6.288, -9.274], [2.026, 7.588, -7.68], [-1.871, 8.157, -7.648], [-2.137, 4.155, -7.652], [-5.837, 7.971, -7.661], [-5.897, 11.52, -7.662], [-2.006, 11.495, -7.494], [0.041, -0.029, -6.274], [-0.064, 3.94, -6.349], [0.068, 7.831, -6.283], [-3.976, 3.93, -6.182], [-3.888, 7.9, -6.286], [-3.997, 11.728, -6.204], [0.0, 1.96, -4.852], [0.0, 5.881, -4.852], [0.0, 9.802, -4.852], [-3.921, 5.881, -4.852], [-3.921, 9.802, -4.852], [-3.921, 13.722, -4.852], [-1.96, 13.722, -3.465], [-5.881, 9.802, -3.465], [1.96, 5.881, -3.465], [1.96, 9.802, -3.465], [-1.96, 5.881, -3.465], [-1.96, 9.802, -3.465], [-5.881, 7.841, -2.079], [1.96, 3.921, -2.079], [1.96, 7.841, -2.079], [-1.96, 3.921, -2.079], [-1.96, 7.841, -2.079], [-1.96, 11.762, -2.079], [-3.921, 3.921, -0.693], [-3.921, 7.841, -0.693], [-3.921, 11.762, -0.693], [0.0, 0.0, -0.693], [0.0, 3.921, -0.693], [0.0, 7.841, -0.693], [-3.921, 5.881, 0.693], [-3.921, 9.802, 0.693], [-3.921, 13.722, 0.693], [0.0, 1.96, 0.693], [0.0, 5.881, 0.693], [0.0, 9.802, 0.693], [1.96, 9.802, 2.079], [-1.96, 5.881, 2.079], [-1.96, 9.802, 2.079], [-5.881, 5.881, 2.079], [-5.881, 9.802, 2.079], [1.96, 5.881, 2.079], [-1.96, 3.921, 3.465], [-1.96, 7.841, 3.465], [-1.96, 11.762, 3.465], [-5.881, 7.841, 3.465], [1.96, 3.921, 3.465], [1.96, 7.841, 3.465], [0.0, 0.0, 4.852], [0.0, 3.921, 4.852], [0.0, 7.841, 4.852], [-3.921, 3.921, 4.852], [-3.921, 7.841, 4.852], [-3.921, 11.762, 4.852], [0.069, 1.998, 6.216], [-0.052, 5.892, 6.318], [0.027, 9.841, 6.166], [-3.977, 5.857, 6.308], [-3.922, 9.805, 6.198], [-3.905, 13.661, 6.245], [-6.091, 8.099, 8.471], [-5.801, 10.712, 7.744], [1.951, 5.38, 7.566], [-2.026, 13.278, 7.722], [-1.894, 10.063, 7.533], [-2.042, 5.518, 7.747], [-2.011, 2.878, 7.518], [-0.97, 7.965, 8.477], [-3.936, 9.344, 8.696], [1.43, 4.238, 9.706], [0.009, 1.954, 8.669], [1.509, 9.694, 9.726], [2.886, 6.462, 9.563], [-6.385, 6.266, 9.922], [-1.943, 11.501, 9.294], [-4.212, 11.34, 10.292], [-1.622, 4.25, 9.78], [-3.997, 4.908, 10.036], [-2.551, 6.81, 9.894], [0.145, 10.8, 11.25], [2.774, 8.318, 11.055], [-4.534, 7.729, 10.674], [0.015, 8.033, 10.722], [-2.113, 9.213, 10.811], [-0.21, 2.766, 11.024], [1.85, 1.652, 10.648], [0.066, 5.72, 10.794], [3.452, 5.571, 11.812], [-2.581, 11.279, 12.038], [-4.709, 5.849, 12.041], [1.053, 8.83, 12.824], [-1.217, 2.673, 13.086], [-3.991, 8.813, 12.714], [-2.655, 13.076, 13.561], [-1.956, 6.417, 12.857], [1.124, 6.43, 12.831], [-0.018, 11.663, 13.939], [0.848, 0.252, 13.065], [-1.225, 9.249, 13.209], [2.074, 3.474, 13.093], [-0.135, 4.704, 14.711], [2.262, 8.277, 14.737], [-3.183, 10.775, 14.555], [-4.733, 6.679, 14.539], [-5.102, 9.188, 15.242], [-4.655, 13.642, 14.564], [-0.282, 7.401, 14.976], [-2.08, 3.084, 15.659], [0.261, 2.136, 15.256], [1.438, 6.232, 16.415], [-2.734, 8.233, 15.115], [-2.013, 12.675, 15.917], [2.251, 3.777, 15.94], [0.859, -0.405, 15.965], [-0.779, 9.857, 15.888], [-2.324, 5.719, 15.731], [-3.18, 10.395, 17.6], [-4.642, 6.986, 17.536], [1.891, 8.83, 17.532], [-0.273, 4.339, 17.608], [1.53, 1.772, 17.46], [3.742, 5.427, 17.268], [-1.542, 7.654, 17.346], [-3.839, 4.065, 17.281], [2.461, 3.659, 19.139], [0.341, -0.213, 18.666], [-0.564, 9.722, 18.633], [-2.527, 5.724, 18.864], [-2.61, 8.232, 19.698], [-0.834, 12.134, 19.655], [2.023, 6.164, 19.013], [0.244, 2.141, 19.757], [-5.164, 8.953, 19.62], [-3.282, 13.065, 19.709], [-0.288, 7.186, 19.556], [-2.285, 3.214, 19.69], [-3.039, 10.59, 20.665], [-4.622, 6.722, 20.634], [2.038, 8.391, 20.39], [0.082, 4.67, 20.398]]}}, {"contact_face": "(0001)", "contact_strains_percent": [7.0, 2.9], "area_angstrom2": 76.9, "formula": "Ge46Rh57Si51Y13", "electron_barrier_eV": 0.85, "hole_barrier_eV": 0.19, "interface_energy_J_per_m2": -2.96, "rough_electron_barriers_at_the_semiconductors_upper_and_lower_faces_from_the_field_in_its_middle_eV": [1.07, 0.62], "k_mesh": [6, 2, 1], "largest_force_eV_per_angstrom": 0.11, "relaxation_settled": true, "thickest_mixed_layer_angstrom": 4.9, "contact_atoms": 70, "contact_atoms_over_3.6_angstrom_from_the_semiconductors": 29, "structure_from_the_learned_potential": {"lattice_angstrom": [[3.921, 3.921, 0.0], [-11.762, 7.841, 0.0], [-4.831, 3.568, 40.296]], "species": ["Rh", "Rh", "Rh", "Rh", "Rh", "Rh", "Rh", "Rh", "Rh", "Y", "Y", "Y", "Si", "Si", "Si", "Si", "Si", "Ge", "Rh", "Rh", "Rh", "Rh", "Rh", "Rh", "Ge", "Ge", "Ge", "Ge", "Rh", "Ge", "Si", "Si", "Si", "Si", "Si", "Ge", "Ge", "Ge", "Ge", "Ge", "Si", "Si", "Si", "Si", "Si", "Ge", "Ge", "Ge", "Ge", "Ge", "Si", "Si", "Si", "Si", "Si", "Ge", "Ge", "Ge", "Ge", "Ge", "Si", "Si", "Si", "Si", "Si", "Ge", "Ge", "Ge", "Ge", "Ge", "Si", "Si", "Si", "Si", "Si", "Ge", "Ge", "Ge", "Ge", "Ge", "Si", "Si", "Si", "Si", "Si", "Ge", "Ge", "Ge", "Ge", "Ge", "Si", "Si", "Si", "Si", "Si", "Ge", "Ge", "Ge", "Ge", "Ge", "Si", "Si", "Si", "Rh", "Rh", "Ge", "Rh", "Ge", "Si", "Si", "Y", "Si", "Rh", "Rh", "Si", "Ge", "Rh", "Rh", "Si", "Rh", "Rh", "Ge", "Rh", "Rh", "Ge", "Si", "Si", "Si", "Y", "Y", "Rh", "Rh", "Rh", "Rh", "Rh", "Rh", "Rh", "Rh", "Rh", "Y", "Y", "Y", "Y", "Rh", "Rh", "Rh", "Rh", "Rh", "Rh", "Rh", "Rh", "Rh", "Rh", "Rh", "Rh", "Rh", "Rh", "Rh", "Y", "Y", "Y", "Rh", "Rh", "Rh", "Rh", "Rh", "Rh"], "cartesian_positions_angstrom": [[-0.226, 4.769, -15.011], [-8.086, 6.69, -15.053], [-3.49, 7.999, -14.856], [-5.473, 6.1, -15.147], [2.328, 4.056, -14.96], [-6.814, 11.174, -14.59], [-8.85, 9.234, -14.722], [-2.826, 5.421, -14.741], [-2.157, 2.811, -14.655], [-6.264, 8.607, -13.432], [-4.756, 3.518, -13.304], [0.383, 2.042, -13.37], [-4.218, 6.533, -13.174], [-1.424, 4.534, -13.03], [-8.498, 10.869, -13.024], [1.199, 5.071, -13.063], [-9.077, 7.398, -12.954], [-6.96, 5.632, -13.077], [-1.948, 2.844, -11.551], [-2.873, 5.599, -11.502], [-8.88, 9.127, -11.432], [2.223, 4.033, -11.185], [-8.208, 6.106, -11.018], [-0.221, 5.278, -10.806], [-4.606, 7.513, -10.957], [-6.791, 9.758, -10.513], [-11.077, 8.249, -10.749], [-4.066, 3.866, -10.402], [-2.44, 8.043, -9.909], [-0.002, 2.966, -10.112], [-6.308, 6.422, -9.6], [-1.965, 5.708, -9.263], [-9.723, 9.829, -9.217], [-2.346, 1.919, -9.253], [-5.305, 9.907, -8.764], [-2.069, 3.864, -7.686], [-5.867, 7.841, -7.65], [2.021, 3.962, -7.707], [-9.727, 7.98, -7.583], [-1.995, 7.719, -7.597], [0.031, 0.018, -6.262], [-3.943, 7.799, -6.242], [-7.791, 7.885, -6.217], [-0.015, 3.907, -6.318], [-3.961, 3.919, -6.246], [0.0, 1.96, -4.852], [-7.841, 5.881, -4.852], [-7.841, 9.802, -4.852], [0.0, 5.881, -4.852], [-3.921, 5.881, -4.852], [-5.881, 9.802, -3.465], [-1.96, 5.881, -3.465], [-5.881, 5.881, -3.465], [1.96, 1.96, -3.465], [-1.96, 1.96, -3.465], [-9.802, 7.841, -2.079], [-5.881, 3.921, -2.079], [-5.881, 7.841, -2.079], [1.96, 3.921, -2.079], [-1.96, 3.921, -2.079], [-3.921, 7.841, -0.693], [0.0, 3.921, -0.693], [-3.921, 3.921, -0.693], [-7.841, 7.841, -0.693], [0.0, 0.0, -0.693], [-7.841, 5.881, 0.693], [0.0, 5.881, 0.693], [-3.921, 5.881, 0.693], [-7.841, 9.802, 0.693], [0.0, 1.96, 0.693], [-1.96, 5.881, 2.079], [1.96, 1.96, 2.079], [-1.96, 1.96, 2.079], [-5.881, 5.881, 2.079], [-5.881, 9.802, 2.079], [-5.881, 3.921, 3.465], [1.96, 3.921, 3.465], [-1.96, 3.921, 3.465], [-5.881, 7.841, 3.465], [-9.802, 7.841, 3.465], [0.0, 3.921, 4.852], [-7.841, 7.841, 4.852], [0.0, 0.0, 4.852], [-3.921, 3.921, 4.852], [-3.921, 7.841, 4.852], [0.028, 5.873, 6.302], [-7.905, 9.808, 6.246], [0.035, 1.968, 6.278], [-3.905, 5.869, 6.164], [-7.843, 5.882, 6.238], [-5.933, 9.838, 7.593], [-5.817, 5.845, 7.558], [-2.031, 5.906, 7.612], [-1.885, 1.898, 7.729], [-9.807, 9.858, 7.758], [-1.98, 3.947, 9.0], [-9.944, 7.829, 9.087], [-5.774, 7.839, 8.887], [-2.143, 7.867, 9.018], [2.119, 3.938, 9.296], [-7.796, 6.924, 9.84], [-4.06, 3.155, 10.073], [-0.093, 4.68, 10.337], [-4.042, 8.54, 10.439], [-7.662, 11.461, 10.934], [0.171, 1.836, 12.044], [-2.763, 4.276, 11.652], [-3.854, 6.417, 11.486], [-5.954, 9.967, 11.75], [2.302, 3.829, 12.446], [-8.702, 8.813, 12.126], [-7.362, 6.181, 12.134], [-0.142, 4.133, 12.659], [-5.718, 7.746, 12.483], [-4.512, 4.215, 13.215], [-2.578, 2.151, 12.769], [0.377, 0.048, 13.839], [-2.936, 8.053, 13.07], [-1.826, 5.72, 13.411], [1.769, 2.459, 14.227], [-8.905, 6.235, 14.044], [-7.436, 10.043, 15.406], [-2.485, 3.765, 14.558], [-5.448, 3.236, 15.18], [-6.738, 7.604, 14.59], [-9.382, 8.191, 15.383], [-0.573, 1.977, 14.887], [-7.41, 4.687, 15.292], [-4.539, 5.868, 15.962], [0.372, 4.784, 15.663], [-2.086, 5.232, 17.077], [-0.971, -0.074, 16.644], [-7.429, 6.56, 16.697], [-5.547, 8.661, 16.505], [-4.092, 3.299, 17.403], [1.049, 1.778, 16.764], [-2.892, 7.886, 17.46], [-1.536, 2.631, 16.919], [-8.205, 8.945, 17.401], [-10.462, 7.156, 18.532], [-4.559, 5.39, 19.549], [0.576, 4.842, 19.363], [-8.117, 8.58, 20.386], [-8.15, 5.477, 19.063], [-2.139, 3.735, 19.203], [-9.628, 10.476, 18.942], [-1.773, 6.421, 19.319], [-0.315, 1.688, 19.02], [-6.15, 7.595, 18.803], [-1.907, 4.983, 21.488], [-0.55, -0.144, 20.939], [-6.88, 6.213, 21.132], [-5.001, 7.984, 21.229], [-3.872, 3.112, 21.189], [1.296, 2.024, 21.332], [-2.541, 7.513, 21.532], [-1.343, 2.394, 21.362], [-6.037, 10.356, 21.102], [-4.403, 5.743, 23.309], [0.712, 4.216, 23.142], [-9.565, 7.168, 23.626], [-7.39, 5.205, 23.363], [-2.629, 3.422, 23.429], [-8.405, 10.096, 23.161], [-1.144, 6.499, 23.456], [-0.234, 1.004, 23.221], [-6.771, 7.885, 23.241]]}, "structure_relaxed_in_r2scan": {"lattice_angstrom": [[3.921, 3.921, 0.0], [-11.762, 7.841, 0.0], [-4.842, 3.465, 40.341]], "species": ["Rh", "Rh", "Rh", "Rh", "Rh", "Rh", "Rh", "Rh", "Rh", "Y", "Y", "Y", "Si", "Si", "Si", "Si", "Si", "Ge", "Rh", "Rh", "Rh", "Rh", "Rh", "Rh", "Ge", "Ge", "Ge", "Ge", "Rh", "Ge", "Si", "Si", "Si", "Si", "Si", "Ge", "Ge", "Ge", "Ge", "Ge", "Si", "Si", "Si", "Si", "Si", "Ge", "Ge", "Ge", "Ge", "Ge", "Si", "Si", "Si", "Si", "Si", "Ge", "Ge", "Ge", "Ge", "Ge", "Si", "Si", "Si", "Si", "Si", "Ge", "Ge", "Ge", "Ge", "Ge", "Si", "Si", "Si", "Si", "Si", "Ge", "Ge", "Ge", "Ge", "Ge", "Si", "Si", "Si", "Si", "Si", "Ge", "Ge", "Ge", "Ge", "Ge", "Si", "Si", "Si", "Si", "Si", "Ge", "Ge", "Ge", "Ge", "Ge", "Si", "Si", "Si", "Rh", "Rh", "Ge", "Rh", "Ge", "Si", "Si", "Y", "Si", "Rh", "Rh", "Si", "Ge", "Rh", "Rh", "Si", "Rh", "Rh", "Ge", "Rh", "Rh", "Ge", "Si", "Si", "Si", "Y", "Y", "Rh", "Rh", "Rh", "Rh", "Rh", "Rh", "Rh", "Rh", "Rh", "Y", "Y", "Y", "Y", "Rh", "Rh", "Rh", "Rh", "Rh", "Rh", "Rh", "Rh", "Rh", "Rh", "Rh", "Rh", "Rh", "Rh", "Rh", "Y", "Y", "Y", "Rh", "Rh", "Rh", "Rh", "Rh", "Rh"], "cartesian_positions_angstrom": [[-0.28, 4.79, -14.903], [-8.128, 6.664, -15.106], [-3.534, 7.959, -14.89], [-5.519, 5.999, -14.971], [2.305, 4.068, -14.973], [-6.814, 11.176, -14.592], [-8.822, 9.234, -14.791], [-2.912, 5.366, -15.226], [-2.205, 2.819, -14.654], [-6.254, 8.559, -13.417], [-4.787, 3.512, -13.34], [0.364, 2.083, -13.407], [-3.973, 6.44, -13.25], [-1.773, 4.611, -13.153], [-8.517, 10.844, -13.072], [1.156, 5.104, -13.056], [-9.081, 7.431, -12.983], [-7.102, 5.595, -13.113], [-1.964, 2.886, -11.563], [-2.88, 5.642, -11.378], [-8.867, 9.146, -11.428], [2.194, 4.052, -11.264], [-8.202, 6.092, -11.046], [-0.22, 5.358, -10.733], [-4.633, 7.478, -11.028], [-6.79, 9.839, -10.497], [-11.11, 8.328, -10.794], [-4.078, 3.91, -10.307], [-2.465, 8.06, -9.888], [0.062, 2.986, -10.242], [-6.322, 6.419, -9.572], [-1.924, 5.68, -9.142], [-9.693, 9.807, -9.19], [-2.342, 1.905, -9.244], [-5.258, 9.892, -8.761], [-2.051, 3.791, -7.646], [-5.874, 7.838, -7.65], [2.019, 3.936, -7.724], [-9.736, 7.949, -7.59], [-2.009, 7.629, -7.571], [0.022, 0.012, -6.256], [-3.958, 7.804, -6.229], [-7.799, 7.891, -6.214], [-0.003, 3.896, -6.297], [-3.96, 3.916, -6.229], [0.0, 1.96, -4.852], [-7.841, 5.881, -4.852], [-7.841, 9.802, -4.852], [0.0, 5.881, -4.852], [-3.921, 5.881, -4.852], [-5.881, 9.802, -3.465], [-1.96, 5.881, -3.465], [-5.881, 5.881, -3.465], [1.96, 1.96, -3.465], [-1.96, 1.96, -3.465], [-9.802, 7.841, -2.079], [-5.881, 3.921, -2.079], [-5.881, 7.841, -2.079], [1.96, 3.921, -2.079], [-1.96, 3.921, -2.079], [-3.921, 7.841, -0.693], [0.0, 3.921, -0.693], [-3.921, 3.921, -0.693], [-7.841, 7.841, -0.693], [0.0, 0.0, -0.693], [-7.841, 5.881, 0.693], [0.0, 5.881, 0.693], [-3.921, 5.881, 0.693], [-7.841, 9.802, 0.693], [0.0, 1.96, 0.693], [-1.96, 5.881, 2.079], [1.96, 1.96, 2.079], [-1.96, 1.96, 2.079], [-5.881, 5.881, 2.079], [-5.881, 9.802, 2.079], [-5.881, 3.921, 3.465], [1.96, 3.921, 3.465], [-1.96, 3.921, 3.465], [-5.881, 7.841, 3.465], [-9.802, 7.841, 3.465], [0.0, 3.921, 4.852], [-7.841, 7.841, 4.852], [0.0, 0.0, 4.852], [-3.921, 3.921, 4.852], [-3.921, 7.841, 4.852], [0.02, 5.869, 6.301], [-7.878, 9.825, 6.268], [0.044, 1.967, 6.268], [-3.895, 5.864, 6.132], [-7.83, 5.891, 6.233], [-5.888, 9.87, 7.618], [-5.79, 5.827, 7.512], [-2.05, 5.906, 7.588], [-1.887, 1.888, 7.703], [-9.8, 9.832, 7.759], [-2.009, 3.948, 8.991], [-9.796, 7.845, 9.175], [-5.695, 7.823, 8.781], [-2.157, 7.868, 8.975], [2.089, 3.918, 9.258], [-7.55, 7.042, 10.064], [-4.091, 3.128, 10.061], [-0.097, 4.638, 10.3], [-4.051, 8.554, 10.423], [-7.668, 11.453, 10.906], [-0.077, 1.864, 11.822], [-2.9, 4.302, 11.695], [-4.01, 6.37, 11.28], [-6.088, 9.884, 11.611], [2.267, 3.838, 12.371], [-8.893, 8.741, 12.172], [-7.526, 6.01, 12.261], [-0.216, 4.133, 12.657], [-5.932, 7.658, 12.266], [-4.702, 4.204, 13.167], [-2.656, 2.15, 12.732], [0.295, 0.255, 13.877], [-3.155, 7.823, 13.092], [-1.9, 5.689, 13.458], [1.762, 2.569, 14.196], [-9.156, 6.058, 14.006], [-7.624, 10.083, 15.262], [-2.51, 3.74, 14.572], [-5.454, 3.284, 15.16], [-6.722, 7.715, 14.492], [-9.312, 8.145, 15.279], [-0.608, 2.156, 14.829], [-7.483, 4.676, 15.272], [-4.556, 5.891, 15.959], [0.372, 4.874, 15.624], [-2.106, 5.276, 17.083], [-1.037, -0.023, 16.707], [-7.611, 6.627, 16.509], [-5.592, 8.586, 16.558], [-4.067, 3.352, 17.385], [1.031, 1.744, 16.638], [-2.864, 7.946, 17.427], [-1.539, 2.678, 16.884], [-8.17, 9.062, 17.348], [-10.316, 7.222, 18.282], [-4.512, 5.511, 19.601], [0.586, 4.829, 19.303], [-7.785, 8.832, 20.751], [-8.293, 5.37, 18.954], [-2.109, 3.707, 19.195], [-9.646, 10.388, 18.911], [-1.723, 6.51, 19.303], [-0.367, 1.621, 18.924], [-6.415, 7.414, 18.758], [-1.909, 4.976, 21.46], [-0.671, -0.153, 20.906], [-7.076, 6.085, 21.1], [-5.023, 8.135, 21.242], [-3.861, 3.091, 21.193], [1.227, 1.638, 21.124], [-2.528, 7.512, 21.52], [-1.273, 2.41, 21.328], [-5.808, 10.767, 20.855], [-4.391, 5.599, 23.28], [0.65, 4.246, 23.122], [-9.745, 6.898, 23.511], [-7.546, 5.05, 23.38], [-2.611, 3.349, 23.406], [-8.976, 10.24, 23.149], [-1.175, 6.493, 23.444], [-0.182, 0.948, 23.217], [-6.545, 7.446, 23.247]]}}, {"contact_face": "(10-10)", "contact_strains_percent": [7.0, -3.0], "area_angstrom2": 92.2, "formula": "Ge54Rh75Si61Y14", "electron_barrier_eV": 0.65, "hole_barrier_eV": 0.38, "interface_energy_J_per_m2": -2.5, "rough_electron_barriers_at_the_semiconductors_upper_and_lower_faces_from_the_field_in_its_middle_eV": [0.6, 0.7], "depth_of_the_deepest_atom_whose_bonding_differs_from_the_bulks_angstrom": 4.2, "k_mesh": [6, 2, 1], "largest_force_eV_per_angstrom": 0.082, "relaxation_settled": true, "thickest_mixed_layer_angstrom": 5.4, "contact_atoms": 89, "contact_atoms_over_3.6_angstrom_from_the_semiconductors": 30, "structure_from_the_learned_potential": {"lattice_angstrom": [[3.921, 3.921, 0.0], [-11.762, 11.762, 0.0], [2.579, -4.353, 40.586]], "species": ["Rh", "Y", "Ge", "Y", "Y", "Rh", "Rh", "Rh", "Rh", "Si", "Si", "Rh", "Rh", "Y", "Rh", "Ge", "Rh", "Rh", "Rh", "Si", "Si", "Rh", "Si", "Rh", "Si", "Ge", "Rh", "Rh", "Y", "Ge", "Rh", "Ge", "Rh", "Ge", "Rh", "Rh", "Si", "Si", "Si", "Si", "Si", "Si", "Ge", "Ge", "Ge", "Ge", "Ge", "Ge", "Si", "Si", "Si", "Si", "Si", "Si", "Ge", "Ge", "Ge", "Ge", "Ge", "Ge", "Si", "Si", "Si", "Si", "Si", "Si", "Ge", "Ge", "Ge", "Ge", "Ge", "Ge", "Si", "Si", "Si", "Si", "Si", "Si", "Ge", "Ge", "Ge", "Ge", "Ge", "Ge", "Si", "Si", "Si", "Si", "Si", "Si", "Ge", "Ge", "Ge", "Ge", "Ge", "Ge", "Si", "Si", "Si", "Si", "Si", "Si", "Ge", "Ge", "Ge", "Ge", "Ge", "Ge", "Si", "Si", "Si", "Si", "Si", "Si", "Ge", "Ge", "Ge", "Ge", "Ge", "Ge", "Si", "Si", "Si", "Si", "Si", "Si", "Rh", "Y", "Rh", "Ge", "Rh", "Rh", "Ge", "Ge", "Ge", "Si", "Ge", "Rh", "Rh", "Ge", "Rh", "Rh", "Si", "Rh", "Rh", "Si", "Rh", "Rh", "Si", "Si", "Rh", "Si", "Rh", "Rh", "Y", "Rh", "Si", "Rh", "Rh", "Rh", "Y", "Y", "Y", "Rh", "Rh", "Rh", "Rh", "Rh", "Rh", "Rh", "Rh", "Rh", "Rh", "Rh", "Rh", "Rh", "Rh", "Rh", "Rh", "Rh", "Y", "Y", "Y", "Y", "Rh", "Rh", "Rh", "Rh", "Rh", "Rh", "Rh", "Rh", "Rh", "Rh", "Rh", "Rh", "Rh", "Rh", "Rh", "Rh", "Rh", "Rh", "Rh", "Rh"], "cartesian_positions_angstrom": [[0.71, 4.792, -15.569], [-1.006, 7.245, -15.159], [2.548, 3.344, -15.226], [-6.991, 12.901, -15.225], [-4.713, 9.805, -15.224], [-8.03, 9.67, -15.076], [-10.973, 12.353, -14.918], [-5.567, 6.22, -14.813], [-1.63, 4.392, -14.343], [-3.44, 5.87, -13.991], [-6.767, 7.996, -13.932], [0.591, 2.99, -13.501], [-9.065, 11.245, -13.254], [1.807, 5.72, -13.14], [-8.208, 14.546, -13.022], [-2.219, 8.891, -12.77], [-6.648, 10.125, -12.836], [-4.563, 7.882, -12.847], [-4.856, 12.375, -12.68], [-10.796, 12.622, -12.586], [-7.21, 12.502, -12.344], [-1.988, 6.44, -12.203], [-0.722, 4.294, -12.123], [-3.804, 4.374, -12.23], [-4.67, 10.222, -11.78], [-8.488, 10.423, -10.975], [-9.086, 12.925, -10.911], [-0.078, 1.911, -10.705], [-6.496, 7.989, -10.75], [0.013, 6.43, -10.53], [1.305, 4.265, -10.638], [-8.014, 15.126, -10.594], [-3.396, 8.826, -10.518], [-3.808, 6.214, -10.438], [-1.94, 4.024, -10.174], [-6.309, 11.471, -10.277], [-6.272, 13.78, -9.341], [-1.814, 6.076, -8.979], [-1.701, 1.909, -9.06], [-5.032, 9.822, -9.07], [1.547, 1.953, -9.009], [-1.86, 9.711, -8.982], [-5.9, 11.781, -7.749], [-9.861, 11.693, -7.68], [-5.86, 7.891, -7.698], [-1.913, 3.962, -7.601], [1.931, 3.901, -7.613], [-1.88, 7.896, -7.468], [-7.854, 7.885, -6.315], [-7.861, 11.731, -6.31], [0.093, 7.84, -6.192], [-3.938, 7.846, -6.241], [-0.009, -0.018, -6.24], [0.011, 3.932, -6.23], [-7.841, 9.802, -4.852], [-7.841, 13.722, -4.852], [-3.921, 5.881, -4.852], [-3.921, 9.802, -4.852], [0.0, 1.96, -4.852], [0.0, 5.881, -4.852], [-5.881, 5.881, -3.465], [-5.881, 9.802, -3.465], [1.96, 5.881, -3.465], [-1.96, 5.881, -3.465], [-9.802, 9.802, -3.465], [1.96, 1.96, -3.465], [-5.881, 7.841, -2.079], [-5.881, 11.762, -2.079], [-1.96, 3.921, -2.079], [-1.96, 7.841, -2.079], [-9.802, 11.762, -2.079], [1.96, 3.921, -2.079], [0.0, 7.841, -0.693], [-3.921, 7.841, -0.693], [0.0, 0.0, -0.693], [0.0, 3.921, -0.693], [-3.921, 11.762, -0.693], [-7.841, 11.762, -0.693], [-3.921, 5.881, 0.693], [-3.921, 9.802, 0.693], [0.0, 1.96, 0.693], [0.0, 5.881, 0.693], [-7.841, 9.802, 0.693], [-7.841, 13.722, 0.693], [1.96, 5.881, 2.079], [-1.96, 5.881, 2.079], [-9.802, 9.802, 2.079], [1.96, 1.96, 2.079], [-5.881, 5.881, 2.079], [-5.881, 9.802, 2.079], [-1.96, 3.921, 3.465], [-1.96, 7.841, 3.465], [-9.802, 11.762, 3.465], [1.96, 3.921, 3.465], [-5.881, 7.841, 3.465], [-5.881, 11.762, 3.465], [0.0, 0.0, 4.852], [0.0, 3.921, 4.852], [-3.921, 11.762, 4.852], [-7.841, 11.762, 4.852], [0.0, 7.841, 4.852], [-3.921, 7.841, 4.852], [0.001, 1.96, 6.218], [-0.052, 5.862, 6.249], [-7.819, 9.809, 6.296], [-7.832, 13.73, 6.183], [-3.914, 5.874, 6.262], [-3.898, 9.806, 6.263], [-9.766, 13.711, 7.552], [1.945, 5.865, 7.57], [-5.943, 13.76, 7.627], [-1.94, 9.77, 7.683], [-1.991, 5.847, 7.719], [-5.818, 9.817, 7.724], [1.972, 3.89, 8.917], [-9.864, 11.824, 8.977], [-5.931, 11.847, 9.049], [-1.94, 7.827, 9.109], [-2.051, 3.791, 9.064], [-5.75, 7.815, 9.061], [-7.996, 8.762, 10.326], [-0.071, 0.438, 10.394], [0.031, 4.091, 10.293], [-7.959, 11.156, 10.399], [-0.048, 7.468, 10.645], [-3.782, 7.681, 10.738], [-1.013, 2.357, 11.337], [-9.438, 13.663, 11.54], [-6.16, 7.761, 11.464], [-2.79, 5.635, 11.575], [-6.27, 12.35, 11.677], [-0.32, 5.571, 11.973], [-2.489, 9.343, 12.115], [-10.733, 10.86, 12.171], [-5.947, 9.997, 12.312], [-8.112, 8.229, 12.762], [1.703, 4.661, 12.979], [-8.419, 10.751, 12.847], [-0.444, 8.261, 12.968], [0.011, 1.879, 13.45], [-4.453, 8.548, 13.67], [-2.357, 6.341, 13.84], [-7.546, 12.746, 13.975], [-8.267, 15.066, 14.077], [-6.883, 7.085, 14.347], [-0.417, 5.311, 14.598], [-5.882, 11.114, 14.48], [-9.82, 12.673, 14.564], [-4.58, 6.31, 14.518], [-2.388, 8.523, 14.677], [0.973, 3.461, 14.991], [-7.51, 9.431, 14.838], [-9.864, 10.005, 15.264], [-0.337, 7.451, 15.54], [-1.718, 2.486, 15.951], [-8.614, 14.202, 16.49], [-10.81, 11.812, 16.665], [-5.536, 5.648, 16.591], [-4.399, 12.122, 16.647], [-0.048, 4.893, 16.924], [-5.105, 8.876, 16.663], [-2.509, 6.167, 16.845], [-7.535, 11.661, 16.948], [0.71, 2.321, 17.349], [0.125, 7.857, 18.061], [-3.238, 10.547, 18.32], [-5.78, 13.934, 18.017], [2.623, 4.522, 18.144], [-1.384, 3.188, 18.839], [-4.618, 6.383, 18.967], [-7.317, 9.176, 18.876], [-10.558, 12.212, 19.136], [0.517, 5.58, 19.334], [-2.319, 8.221, 18.964], [-5.543, 11.459, 19.064], [-8.198, 14.013, 19.104], [-2.133, 5.627, 19.584], [-4.793, 8.938, 19.578], [-8.137, 11.475, 19.796], [1.084, 3.041, 19.769], [-0.062, 7.916, 21.137], [-3.018, 10.774, 21.151], [-5.904, 13.604, 21.284], [2.903, 4.844, 21.139], [-0.694, 4.217, 21.158], [-3.478, 7.281, 21.094], [-6.436, 10.14, 21.167], [-9.342, 13.225, 21.214], [-1.796, 5.982, 22.57], [-5.084, 8.586, 22.622], [-7.752, 11.83, 22.557], [0.742, 2.676, 22.633], [0.63, 5.165, 23.245], [-2.488, 8.461, 23.175], [-5.286, 11.185, 23.269], [-8.345, 14.309, 23.312], [-1.74, 3.358, 23.307], [-4.3, 6.128, 23.303], [-7.549, 9.386, 23.522], [-10.332, 11.992, 23.273], [-0.286, 7.453, 24.116], [-2.727, 10.957, 24.02], [-6.177, 13.661, 24.634], [3.167, 5.115, 24.291]]}, "structure_relaxed_in_r2scan": {"lattice_angstrom": [[3.921, 3.921, 0.0], [-11.762, 11.762, 0.0], [2.567, -4.421, 40.671]], "species": ["Rh", "Y", "Ge", "Y", "Y", "Rh", "Rh", "Rh", "Rh", "Si", "Si", "Rh", "Rh", "Y", "Rh", "Ge", "Rh", "Rh", "Rh", "Si", "Si", "Rh", "Si", "Rh", "Si", "Ge", "Rh", "Rh", "Y", "Ge", "Rh", "Ge", "Rh", "Ge", "Rh", "Rh", "Si", "Si", "Si", "Si", "Si", "Si", "Ge", "Ge", "Ge", "Ge", "Ge", "Ge", "Si", "Si", "Si", "Si", "Si", "Si", "Ge", "Ge", "Ge", "Ge", "Ge", "Ge", "Si", "Si", "Si", "Si", "Si", "Si", "Ge", "Ge", "Ge", "Ge", "Ge", "Ge", "Si", "Si", "Si", "Si", "Si", "Si", "Ge", "Ge", "Ge", "Ge", "Ge", "Ge", "Si", "Si", "Si", "Si", "Si", "Si", "Ge", "Ge", "Ge", "Ge", "Ge", "Ge", "Si", "Si", "Si", "Si", "Si", "Si", "Ge", "Ge", "Ge", "Ge", "Ge", "Ge", "Si", "Si", "Si", "Si", "Si", "Si", "Ge", "Ge", "Ge", "Ge", "Ge", "Ge", "Si", "Si", "Si", "Si", "Si", "Si", "Rh", "Y", "Rh", "Ge", "Rh", "Rh", "Ge", "Ge", "Ge", "Si", "Ge", "Rh", "Rh", "Ge", "Rh", "Rh", "Si", "Rh", "Rh", "Si", "Rh", "Rh", "Si", "Si", "Rh", "Si", "Rh", "Rh", "Y", "Rh", "Si", "Rh", "Rh", "Rh", "Y", "Y", "Y", "Rh", "Rh", "Rh", "Rh", "Rh", "Rh", "Rh", "Rh", "Rh", "Rh", "Rh", "Rh", "Rh", "Rh", "Rh", "Rh", "Rh", "Y", "Y", "Y", "Y", "Rh", "Rh", "Rh", "Rh", "Rh", "Rh", "Rh", "Rh", "Rh", "Rh", "Rh", "Rh", "Rh", "Rh", "Rh", "Rh", "Rh", "Rh", "Rh", "Rh"], "cartesian_positions_angstrom": [[0.642, 4.81, -15.613], [-1.003, 7.278, -15.101], [2.586, 3.508, -15.226], [-7.023, 12.968, -15.232], [-4.695, 9.848, -15.315], [-8.041, 9.8, -15.106], [-10.904, 12.443, -14.931], [-5.622, 6.318, -14.862], [-1.696, 4.426, -14.387], [-3.528, 5.918, -14.014], [-6.806, 8.101, -14.02], [0.567, 3.109, -13.489], [-9.052, 11.314, -13.221], [1.828, 5.782, -13.153], [-8.191, 14.617, -13.039], [-2.082, 9.025, -12.745], [-6.637, 10.193, -12.843], [-4.581, 8.024, -12.946], [-4.854, 12.46, -12.668], [-10.74, 12.755, -12.601], [-7.19, 12.561, -12.348], [-2.076, 6.593, -12.294], [-0.816, 4.456, -12.178], [-3.65, 4.364, -12.194], [-4.616, 10.287, -11.885], [-8.475, 10.462, -10.966], [-9.016, 13.006, -10.877], [-0.006, 1.942, -10.663], [-6.406, 8.004, -10.826], [-0.035, 6.523, -10.509], [1.219, 4.38, -10.714], [-8.053, 15.213, -10.642], [-3.422, 8.898, -10.584], [-3.788, 6.258, -10.383], [-1.841, 4.003, -10.131], [-6.302, 11.514, -10.256], [-6.318, 13.787, -9.345], [-1.84, 6.054, -8.94], [-1.672, 1.866, -9.053], [-5.035, 9.793, -9.049], [1.551, 1.887, -8.944], [-1.899, 9.717, -8.994], [-5.88, 11.722, -7.735], [-9.872, 11.636, -7.637], [-5.881, 7.89, -7.703], [-1.909, 3.928, -7.588], [1.947, 3.858, -7.607], [-1.905, 7.908, -7.469], [-7.845, 7.882, -6.297], [-7.857, 11.722, -6.294], [0.072, 7.839, -6.194], [-3.952, 7.842, -6.238], [-0.012, -0.027, -6.208], [0.022, 3.926, -6.22], [-7.841, 9.802, -4.852], [-7.841, 13.722, -4.852], [-3.921, 5.881, -4.852], [-3.921, 9.802, -4.852], [0.0, 1.96, -4.852], [0.0, 5.881, -4.852], [-5.881, 5.881, -3.465], [-5.881, 9.802, -3.465], [1.96, 5.881, -3.465], [-1.96, 5.881, -3.465], [-9.802, 9.802, -3.465], [1.96, 1.96, -3.465], [-5.881, 7.841, -2.079], [-5.881, 11.762, -2.079], [-1.96, 3.921, -2.079], [-1.96, 7.841, -2.079], [-9.802, 11.762, -2.079], [1.96, 3.921, -2.079], [0.0, 7.841, -0.693], [-3.921, 7.841, -0.693], [0.0, 0.0, -0.693], [0.0, 3.921, -0.693], [-3.921, 11.762, -0.693], [-7.841, 11.762, -0.693], [-3.921, 5.881, 0.693], [-3.921, 9.802, 0.693], [0.0, 1.96, 0.693], [0.0, 5.881, 0.693], [-7.841, 9.802, 0.693], [-7.841, 13.722, 0.693], [1.96, 5.881, 2.079], [-1.96, 5.881, 2.079], [-9.802, 9.802, 2.079], [1.96, 1.96, 2.079], [-5.881, 5.881, 2.079], [-5.881, 9.802, 2.079], [-1.96, 3.921, 3.465], [-1.96, 7.841, 3.465], [-9.802, 11.762, 3.465], [1.96, 3.921, 3.465], [-5.881, 7.841, 3.465], [-5.881, 11.762, 3.465], [0.0, 0.0, 4.852], [0.0, 3.921, 4.852], [-3.921, 11.762, 4.852], [-7.841, 11.762, 4.852], [0.0, 7.841, 4.852], [-3.921, 7.841, 4.852], [0.003, 1.959, 6.223], [-0.034, 5.861, 6.242], [-7.817, 9.811, 6.288], [-7.821, 13.734, 6.176], [-3.903, 5.875, 6.247], [-3.901, 9.807, 6.252], [-9.75, 13.734, 7.541], [1.95, 5.87, 7.576], [-5.931, 13.76, 7.606], [-1.935, 9.785, 7.647], [-1.976, 5.855, 7.686], [-5.82, 9.827, 7.706], [1.979, 3.893, 8.952], [-9.816, 11.832, 8.945], [-5.878, 11.854, 9.035], [-1.907, 7.842, 9.052], [-2.019, 3.817, 9.059], [-5.703, 7.819, 9.042], [-7.93, 8.754, 10.286], [-0.009, 0.444, 10.353], [0.045, 4.072, 10.355], [-7.911, 11.139, 10.372], [-0.038, 7.489, 10.616], [-3.734, 7.704, 10.657], [-1.083, 2.283, 11.275], [-9.398, 13.623, 11.521], [-6.096, 7.789, 11.446], [-2.814, 5.677, 11.55], [-6.168, 12.342, 11.588], [-0.336, 5.645, 11.975], [-2.498, 9.364, 12.132], [-10.698, 10.842, 12.144], [-5.871, 10.018, 12.299], [-8.059, 8.233, 12.75], [1.688, 4.618, 12.878], [-8.376, 10.745, 12.8], [-0.418, 8.312, 12.975], [-0.065, 1.834, 13.4], [-4.445, 8.596, 13.766], [-2.376, 6.411, 13.815], [-7.6, 12.69, 14.067], [-8.295, 15.0, 14.01], [-6.862, 7.106, 14.374], [-0.439, 5.355, 14.56], [-5.884, 11.106, 14.506], [-9.891, 12.609, 14.499], [-4.557, 6.346, 14.559], [-2.369, 8.566, 14.7], [0.931, 3.441, 14.838], [-7.53, 9.446, 14.851], [-9.875, 9.992, 15.22], [-0.409, 7.46, 15.573], [-1.741, 2.469, 15.888], [-8.635, 14.14, 16.448], [-10.842, 11.76, 16.649], [-5.542, 5.704, 16.606], [-4.369, 12.125, 16.647], [0.002, 4.823, 16.818], [-5.127, 8.881, 16.672], [-2.477, 6.093, 16.895], [-7.549, 11.65, 17.006], [0.668, 2.282, 17.25], [0.08, 7.887, 18.069], [-3.262, 10.551, 18.354], [-5.812, 13.936, 18.032], [2.612, 4.498, 18.068], [-1.413, 3.165, 18.819], [-4.671, 6.414, 18.989], [-7.349, 9.156, 18.94], [-10.587, 12.266, 19.102], [0.393, 5.556, 19.213], [-2.378, 8.149, 18.908], [-5.597, 11.465, 19.074], [-8.193, 14.007, 19.116], [-2.213, 5.577, 19.714], [-4.836, 8.956, 19.537], [-8.181, 11.481, 19.832], [1.097, 3.052, 19.621], [-0.117, 7.859, 21.135], [-3.037, 10.757, 21.16], [-5.944, 13.638, 21.332], [2.867, 4.866, 21.128], [-0.584, 4.184, 21.162], [-3.522, 7.358, 21.101], [-6.428, 10.187, 21.207], [-9.431, 13.266, 21.23], [-1.798, 5.978, 22.53], [-5.134, 8.585, 22.688], [-7.751, 11.881, 22.619], [0.712, 2.646, 22.81], [0.586, 5.105, 23.33], [-2.592, 8.466, 23.249], [-5.264, 11.148, 23.344], [-8.413, 14.335, 23.383], [-1.79, 3.386, 23.314], [-4.276, 6.124, 23.319], [-7.534, 9.453, 23.638], [-10.36, 11.985, 23.304], [-0.343, 7.489, 24.119], [-2.746, 10.957, 24.015], [-6.224, 13.606, 24.684], [3.11, 5.104, 24.352]]}}], "notes_on_the_results": {"notes": ["at hole barriers under 0.13 eV the Fermi level is inside r²SCAN's own valence band, whose holes may hold the barrier up", "in all of its cells the two crystals have mixed, so the interface isn't abrupt: the barrier there is that of the mixed layer found, and not of the contact's own crystal and face, and the interface energy includes the heat of that reaction, as far as this thin cell and short search let it go", "the search could add or remove atoms at the chemical potentials given, as if from a reservoir, and the interface energy includes what that gained; had the two crystals been their only source, with pure elements left over, the same cells would give −2.54 J/m², or less if those elements reacted in turn"]}, "run_times": ["structure search with the learned potential PET-MAD, 4 runs (156 to 204 atoms): 603 to 880 s each on 16 vCPUs (AMD EPYC, Intel Xeon).", "r²SCAN relaxation in our DFT code, 3 runs (167 to 204 atoms): 323 to 1,795 s each on 16 vCPUs (AMD EPYC, Intel Xeon).", "r²SCAN single point in our DFT code (190 atoms): 363 s on 60 vCPUs (AMD EPYC).", "r²SCAN single point in our DFT code (167 atoms): 323 s on 16 vCPUs (Intel Xeon).", "r²SCAN single point in our DFT code (204 atoms): 191 s on 60 vCPUs (AMD EPYC)."]}